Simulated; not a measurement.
{"formula": "KZrCl14", "space_group": "P1", "property": "electric field gradients and quadrupole couplings", "method": {"name": "r²SCAN+rVV10", "program": "dft", "known_error": "In our tests on 74 crystals, none a known magnet or with a U, 83 quadrupole couplings lay typically 10% from the measured ones, but small ones can be far off, and in four salts with nearly degenerate d orbitals Fe's Mössbauer splittings were mostly 1.6 to 3 times too large."}, "notes": ["The gradients are for atoms at rest. Vzz is the tensor's principal value of largest size. A coupling is the size of eQVzz/h, for the isotope's tabulated quadrupole moment Q (Stone, IAEA, INDC(NDS)-0833, 2021). A site's number counts its element's sites in the structure's order.", "The gradients are those of the magnetic state, whose order, uneven filling of the orbitals or slight distortion can give a site a gradient or an asymmetry that the structure's symmetry forbids. Where it makes a site's atoms differ, the largest is given. An NQR line leaves out the hyperfine field of that order, which would split it.", "The remaining notes are on the crystal's structure and ground state.", "Where the moments lie on non-metals, the gap in r²SCAN+rVV10 can be far narrower than a hybrid functional's.", "r²SCAN+rVV10 can choose the wrong magnetic order, or give one to a crystal that really has none."], "caution": "Some of these results are doubtful; see the notes after them.", "values": {"sites": {"K": {"Vzz_1e21_V_per_m2": 0.56, "asymmetry": 0.14, "isotope": "39K", "quadrupole_coupling_size_MHz": 0.819, "highest_NQR_line_MHz": 0.411}, "Zr": {"Vzz_1e21_V_per_m2": 3.44, "asymmetry": 0.56, "isotope": "91Zr", "quadrupole_coupling_size_MHz": 14.6, "highest_NQR_line_MHz": 4.16}, "Cl1": {"Vzz_1e21_V_per_m2": 21.8, "asymmetry": 0.47, "Vzz_axis": "towards a neighbouring Cl", "isotope": "35Cl", "quadrupole_coupling_size_MHz": 43.1, "highest_NQR_line_MHz": 22.4}, "Cl2": {"Vzz_1e21_V_per_m2": 54.1, "asymmetry": 0.05, "Vzz_axis": "towards a neighbouring Cl", "isotope": "35Cl", "quadrupole_coupling_size_MHz": 107, "highest_NQR_line_MHz": 53.5}, "Cl3": {"Vzz_1e21_V_per_m2": 4.94, "asymmetry": 0.38, "Vzz_axis": "at 15° to its shortest bond (to Zr)", "isotope": "35Cl", "quadrupole_coupling_size_MHz": 9.77, "highest_NQR_line_MHz": 5.0}, "Cl4": {"Vzz_1e21_V_per_m2": 5.36, "asymmetry": 0.88, "Vzz_axis": "at 17° to its shortest bond (to Zr)", "isotope": "35Cl", "quadrupole_coupling_size_MHz": 10.6, "highest_NQR_line_MHz": 5.94}, "Cl5": {"Vzz_1e21_V_per_m2": -5.4, "asymmetry": 0.7, "Vzz_axis": "at 88° to its shortest bond (to Zr)", "isotope": "35Cl", "quadrupole_coupling_size_MHz": 10.7, "highest_NQR_line_MHz": 5.76}, "Cl6": {"Vzz_1e21_V_per_m2": 21.6, "asymmetry": 0.4, "Vzz_axis": "towards a neighbouring Cl", "isotope": "35Cl", "quadrupole_coupling_size_MHz": 42.6, "highest_NQR_line_MHz": 21.9}, "Cl7": {"Vzz_1e21_V_per_m2": 52.5, "asymmetry": 0.1, "Vzz_axis": "towards a neighbouring Cl", "isotope": "35Cl", "quadrupole_coupling_size_MHz": 104, "highest_NQR_line_MHz": 51.9}, "Cl8": {"Vzz_1e21_V_per_m2": 52.9, "asymmetry": 0.12, "Vzz_axis": "towards a neighbouring Cl", "isotope": "35Cl", "quadrupole_coupling_size_MHz": 104, "highest_NQR_line_MHz": 52.4}, "Cl9": {"Vzz_1e21_V_per_m2": 50.4, "asymmetry": 0.11, "Vzz_axis": "towards a neighbouring Cl", "isotope": "35Cl", "quadrupole_coupling_size_MHz": 99.6, "highest_NQR_line_MHz": 49.9}, "Cl10": {"Vzz_1e21_V_per_m2": 5.54, "asymmetry": 0.5, "Vzz_axis": "towards a neighbouring Zr", "isotope": "35Cl", "quadrupole_coupling_size_MHz": 10.9, "highest_NQR_line_MHz": 5.7}, "Cl11": {"Vzz_1e21_V_per_m2": 55.8, "asymmetry": 0.04, "Vzz_axis": "towards a neighbouring Cl", "isotope": "35Cl", "quadrupole_coupling_size_MHz": 110, "highest_NQR_line_MHz": 55.1}, "Cl12": {"Vzz_1e21_V_per_m2": 53.9, "asymmetry": 0.05, "Vzz_axis": "towards a neighbouring Cl", "isotope": "35Cl", "quadrupole_coupling_size_MHz": 106, "highest_NQR_line_MHz": 53.2}, "Cl13": {"Vzz_1e21_V_per_m2": 56.6, "asymmetry": 0.02, "Vzz_axis": "towards a neighbouring Cl", "isotope": "35Cl", "quadrupole_coupling_size_MHz": 112, "highest_NQR_line_MHz": 56.0}, "Cl14": {"Vzz_1e21_V_per_m2": 50.5, "asymmetry": 0.04, "Vzz_axis": "towards a neighbouring Cl", "isotope": "35Cl", "quadrupole_coupling_size_MHz": 99.8, "highest_NQR_line_MHz": 49.9}}}, "structure": {"cell": {"a": 7.613, "b": 8.437, "c": 8.237, "alpha": 95.85, "beta": 94.45, "gamma": 115.19}, "sites": [["K", "1a", 0, 0, 0], ["Zr", "1a", 0.2827, 0.6499, 0.8202], ["Cl", "1a", -0.0213, 0.599, 0.9658], ["Cl", "1a", 0.1244, 0.9795, 0.3756], ["Cl", "1a", 0.1139, 0.5866, 0.554], ["Cl", "1a", 0.213, 0.3406, 0.8408], ["Cl", "1a", 0.3404, 0.9638, 0.8358], ["Cl", "1a", 0.3297, 0.7147, 0.1425], ["Cl", "1a", 0.433, 0.466, 0.3063], ["Cl", "1a", 0.5081, 0.2949, 0.4154], ["Cl", "1a", 0.5859, 0.9948, 0.4919], ["Cl", "1a", 0.6154, 0.7141, 0.7927], ["Cl", "1a", 0.676, 0.1476, 0.0626], ["Cl", "1a", 0.8505, 0.7776, 0.3323], ["Cl", "1a", 0.8433, 0.1361, 0.6391], ["Cl", "1a", 0.918, 0.2807, 0.2336]], "relaxed_in": "r²SCAN+rVV10", "starting_structure": "a calculated one from the Alexandria database"}, "ground_state": {"method": "r²SCAN+rVV10", "program": "dft", "energy_above_hull_meV_per_atom": 82, "magnetic_order": "ferromagnetic", "kind_of_order_is_decided_in_this_method": false}, "notes_on_the_results": {"notes": ["By Löwdin's projections, Cl11's p orbital along the axis of Vzz holds 1.06 electrons, and the two across it 1.98 each on average; Cl13's p orbital along the axis of Vzz holds 1.05 electrons, and the two across it 1.98 each on average; Cl2's p orbital along the axis of Vzz holds 1.08 electrons, and the two across it 1.98 each on average. These counts move charge from anions to cations, so they compare only between sites with like neighbours, and to about 0.03 electron. In our tests such counts followed large changes of a gradient, but not always those of about 10%.", "Where the asymmetry is near 1, Vzz's sign and axis say little.", "The remaining notes are on the crystal's structure and ground state.", "The crystal's relaxation moved far from the starting structure.", "The magnetic order is undecided, since the lowest states are too close to rank with confidence."]}, "run_times": {"this_property": ["r²SCAN+rVV10 single point with electric field gradients (16 atoms, 96 k-points, spin-polarised): 2.1 min on 16 vCPUs (Intel Xeon).", "r²SCAN+rVV10 single point (16 atoms, 96 k-points, spin-polarised): 2.1 min on 16 vCPUs (Intel Xeon).", "Together these used 68 vCPU-minutes."]}}